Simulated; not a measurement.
{"formula": "BiSnSbO6", "space_group": "P-31c", "property": "point defect", "of": {"defect": "Zr on Bi's site"}, "method": {"name": "HSE06 supercell at one k-point, with the atoms held where r²SCAN left them after a search in PBEsol, and corrected for its size", "program": "VASP 6.6.1, with our DFT code for the band gap and the permittivities, and pydefect 0.10.1 for the correction"}, "notes": ["Charges from +1 to −1 were calculated, in a supercell of 72 atoms whose images lie 9.9 Å apart. There, at one mean-value k-point, away from Γ, VASP relaxed eleven defect structures with PBEsol, and then, with r²SCAN, the best at each charge that the defect held. A relaxation stops, often at its first step in the second functional, once it is predicted to gain under 4 meV more in the first or 8 meV in the second, and that gain is counted. One that runs out of steps may have up to 50 meV left. The size correction (after Kumagai and Oba) uses a static permittivity of 23 to 24 by axis.", "Where Zr has a partly filled d or f shell, its levels are less sure, since its structures and spins come from semilocal functionals, and a hybrid too can misplace such a shell.", "Each charge's spin was chosen at a k-point that splits degenerate levels, and in PBEsol unless another came close there, so a higher one may be the true one. Only the nearest neighbours are listed, so longer bonds may be left out.", "In such a compound of Bi, HSE06's gap may be too wide as well as too narrow, and the levels' depths err with it.", "The remaining notes are on the crystal's structure and ground state.", "With spin–orbit coupling a gap in r²SCAN is usually too narrow, so it needn't be nearer the real one than the gap without."], "caution": "Some of these results are doubtful; see the notes after them.", "values": {"host_band_gap_eV": 3.44, "stable_charges": null, "transition_levels": [{"charges": "+1/-1", "above_valence_band_eV": null, "below_conduction_band_eV": null}]}, "structure": {"cell": {"a": 5.359, "c": 9.925}, "sites": [["Bi", "2b", 0, 0, 0], ["Sn", "2c", "1/3", "2/3", 0.25], ["Sb", "2d", "2/3", "1/3", 0.25], ["O", "12i", 0.0104, 0.3699, 0.6395]], "relaxed_in": "r²SCAN", "starting_structure": "a calculated one from the Alexandria database"}, "ground_state": {"method": "r²SCAN", "program": "our DFT code", "energy_above_hull_meV_per_atom": 29, "magnetic_order": "none"}, "notes_on_the_results": {"notes": ["VASP then ran HSE06 on four of the defect's structures and on the perfect cell, with the atoms held. Those are the states that were stable in r²SCAN or might become so, with any other spin that lay lowest in PBEsol but that neither of the two could hold, and the hybrid hasn't tested any other charge. The valence-band top is the perfect cell's highest level, moved by r²SCAN's step from its k-point to the true top, and the gap of 3.4 eV is HSE06's by our DFT code. These values leave out spin–orbit coupling, which narrows the ground state's gap by 0.38 eV.", "As the Fermi level rises through the gap, the defect's charge seems to go from +1 to −1. (+1/−1) isn't settled: at a charge of 0, the study in r²SCAN, with self-interaction taken out, traps its electron, and the hybrid binds it less than that study does, and by under 0.6 eV if at all, on a structure from that study. Whatever that state's energy, the charges +1 and −1 cross 2.94 eV above the valence-band top and 0.50 eV below the conduction-band bottom, so the donor level is at least that deep. The charge of −1 may not be stable at all, since the state at a charge of 0 may lie lower.", "Counting from the valence-band top, the study from r²SCAN's energies, in the same gap, has (+1/0) at 2.90 eV; (0/−1) at 2.94 eV. That study's energy at a charge of 0 isn't plain r²SCAN's, whose self-interaction tends to spread a carrier. The trapped electron's energy is taken from its orbital, as calculated in the same structure without that carrier. Not all of that study's levels are settled.", "At a charge of +1, it has 6 O at 2.18 to 2.22 Å, where Bi had 6 O at 2.40 Å. At a charge of −1, it has 6 O at 1.91 to 2.27 Å, where Bi had 6 O at 2.40 Å.", "With self-interaction taken out, the study in r²SCAN traps an electron 0.54 eV from the conduction-band bottom, at a charge of 0. Methods can differ by half an eV or more on such a carrier, even on one structure.", "These further numbers aren't settled. A state at a charge of 0 isn't counted, since a carrier is bound less than in r²SCAN with its self-interaction taken out. If it is counted, then by HSE06's own states, at +1, 0 and −1, the metastable (+1/0) lies 0.04 eV below the conduction-band bottom.", "The remaining notes are on the crystal's structure and ground state.", "Without spin–orbit coupling, a wide gap in r²SCAN of an oxide of Bi is typically within about 10% of the measured edge of absorption."], "on_the_method": {"known_error": "Twenty donors' levels were 0.13 eV from measured ones on average, but the eight deeper than 0.1 eV were 0.3 off and the worst 1.2."}}, "run_times": {"this_property": ["Our DFT code, r²SCAN single point (18 atoms, 48 k-points): 13 s on 4 vCPUs (AMD EPYC).", "Our DFT code, HSE06 single point (18 atoms, 48 k-points): 42 s on 16 vCPUs (AMD EPYC).", "Our DFT code, r²SCAN single point with band energies (18 atoms, 75 k-points, bands at 4 k-points): 10 s on 4 vCPUs (AMD EPYC).", "Our DFT code, r²SCAN DFPT Γ-point phonons, permittivity and Born charges with their ground state (18 atoms, 48 k-points, further k-points of its own for the field's response): 47 s on 16 vCPUs (AMD EPYC).", "pydefect, finite-size charge corrections, 16 runs: 2 to 3 s each on 4 vCPUs, summing to 37 s.", "Its runs, timed or not, include those on the perfect crystal, and the semilocal search for the defect's structures."]}}